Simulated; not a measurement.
{"formula": "EuCd(OH)2Cl2", "space_group": "P3m1", "property": "relaxed structure and formation energy", "method": {"name": "r²SCAN", "program": "dft", "known_error": "On oxides and halides in our tests, it missed measured formation enthalpies by 0.07 eV per atom and volumes by 1% on average. Its competing phases and elements may have used any of our builds. Put on one zero, their energies agreed within 0.13 meV per atom in nine of ten, but about one magnetic run in fifty ended in another state."}, "notes": ["A learned potential took the relaxation's first steps, and DFT finished it. No distortion of lower symmetry was looked for, except any that an order of spins or orbitals brings, so the crystal may be unstable against one.", "The hull is built from a list of measured and predicted phases of these elements, in the same method. Most of those were relaxed by a learned potential and then loosely by DFT, which in a few left the potential's cell as it was.", "The states at the Fermi level are averaged over about 0.1 eV.", "The formation energy leaves out zero-point energy, which matters with so much hydrogen.", "A label such as O1 counts that element's sites, in the structure's order.", "Our list of phases has no other structure of this formula, so none was compared.", "r²SCAN can make the volume of a compound of divalent Eu 5% too small.", "r²SCAN can choose the wrong magnetic order in a metal."], "caution": "Some of these results are doubtful; see the notes after them.", "values": {"formation_energy_eV_per_atom": -1.769, "energy_above_hull_meV_per_atom": 24, "cohesive_energy_eV_per_atom": 3.79, "band_gap_eV": 0.0, "states_at_fermi_level_per_eV_per_atom": 0.31, "unenhanced_sommerfeld_coefficient_mJ_per_K2_per_mol_of_atoms": 0.74, "density_g_per_cm3": 4.65, "volume_Å3_per_atom": 16.48, "magnetic_order": "ferromagnetic", "kind_of_order_is_decided_in_this_method": false, "net_moment_μB_per_formula_unit": 6.9, "dimensions_of_bonding": 3, "is_polar": true, "nearest_neighbours_Å": {"O–H": 0.97, "Cd–O": 2.34, "Eu–O": 2.39, "H–Cl": 2.66}, "neighbours": {"Eu": "3 O at 2.39 Å and 4 Cl (3 at 2.95 and 1 at 3.12 Å)", "Cd": "3 O at 2.34 Å and 4 Cl (3 at 2.85 and 1 at 3.16 Å)", "O1": "1 H at 0.97 Å and 3 Eu at 2.39 Å", "O2": "1 H at 0.97 Å and 3 Cd at 2.34 Å", "H1": "1 O at 0.97 Å, facing 3 Cl at 2.66 Å (O–H···Cl 122°)", "H2": "1 O at 0.97 Å, facing 3 Cl at 2.77 Å (O–H···Cl 125°)", "Cl1": "3 H at 2.66 Å (bonded to other atoms), 3 Cd at 2.85 Å and 1 Eu at 3.12 Å", "Cl2": "3 H at 2.77 Å (bonded to other atoms), 3 Eu at 2.95 Å and 1 Cd at 3.16 Å"}, "shortest_distances_of_other_pairs_Å": {"Eu–Eu": 3.92, "Cd–Cd": 3.92}, "lowest_mixture_of_other_formulas": [{"formula": "Cd(OH)Cl", "space_group": "P6_3mc", "share_of_atoms": 0.422, "formation_energy_eV_per_atom": -1.286, "structure_is_from": "the Materials Project"}, {"formula": "EuCl2·2H2O", "space_group": "C2/c", "share_of_atoms": 0.325, "formation_energy_eV_per_atom": -1.633, "structure_is_by_analogy": true}, {"formula": "Eu2O2Cl", "space_group": "P-3m1", "share_of_atoms": 0.181, "formation_energy_eV_per_atom": -3.177, "structure_is_by_analogy": true}, {"formula": "Eu6Cl13", "space_group": "C2/c", "share_of_atoms": 0.053, "formation_energy_eV_per_atom": -2.754, "structure_is_by_analogy": true}, {"formula": "Cd", "share_of_atoms": 0.019}], "energy_above_that_mixture_meV_per_atom": 24}, "structure": {"cell": {"a": 3.919, "c": 9.91}, "sites": [["Eu", "1a", 0, 0, 0], ["Cd", "1b", "1/3", "2/3", 0.4906], ["O", "1c", "2/3", "1/3", 0.0768], ["O", "1c", "2/3", "1/3", 0.5502], ["H", "1c", "2/3", "1/3", 0.1745], ["H", "1c", "2/3", "1/3", 0.648], ["Cl", "1a", 0, 0, 0.3153], ["Cl", "1b", "1/3", "2/3", 0.8097]], "relaxed_in": "r²SCAN", "before_relaxation": {"source": "a calculated one from the Open Quantum Materials Database", "space_group": "P3m1", "cell": {"a": 3.829, "c": 9.959}, "sites": [["Eu", "1a", 0, 0, 0], ["Cd", "1b", "1/3", "2/3", 0.4954], ["O", "1c", "2/3", "1/3", 0.0788], ["O", "1c", "2/3", "1/3", 0.5648], ["H", "1c", "2/3", "1/3", 0.177], ["H", "1c", "2/3", "1/3", 0.6635], ["Cl", "1a", 0, 0, 0.3258], ["Cl", "1b", "1/3", "2/3", 0.8139]]}}, "notes_on_the_results": {"notes": ["Through its 3 O and 4 Cl, Eu shares edges with 6 Eu, and corners with 6 Cd. Through its 3 O and 4 Cl, Cd shares edges with 6 Cd, and corners with 6 Eu.", "The formation energy is relative to distorted bcc Eu (antiferromagnetic in r²SCAN), hcp Cd, O₂ molecules, H₂ molecules and Cl₂ molecules.", "Going by its formulas, the lowest mixture of competing phases holds more trivalent Eu than the crystal does. r²SCAN binds that ion too weakly, and so puts the crystal too low against that mixture.", "The magnetic order is undecided, since the lowest states are too close to rank with confidence.", "It has no gap, as the valence and conduction bands overlap, by at least 0.49 eV. r²SCAN puts europium's filled 4f states too high, which often closes a gap, and then makes its magnetic order unreliable. In that functional the crystal's electrons nearly fill whole bands, so the real one may well be a semiconductor."]}, "run_times": {"relaxation_and_ground_state": ["The learned potential PET-OMat, first guess at the structure, which DFT may not use (8 atoms): 11 s on 4 vCPUs (AMD EPYC).", "r²SCAN single point, 9 runs (spin-polarised): from 7 s (8 atoms, 72 k-points) to 19 s (8 atoms, 256 k-points, light settings) on 4 vCPUs, summing to 1.8 min.", "r²SCAN single point, 6 runs (spin-polarised, light settings): from 10 s (16 atoms, 128 k-points) to 26 s (32 atoms, 72 k-points) on 16 vCPUs, summing to 1.7 min.", "r²SCAN relaxation, 6 runs (spin-polarised): from 19 s (8 atoms, 400 k-points, 7 steps) to 62 s (8 atoms, 845 k-points, 6 steps) on 16 vCPUs (Intel Xeon), summing to 4.2 min.", "r²SCAN single point with band energies (8 atoms, 676 k-points, bands at 496 k-points, spin-polarised): 54 s on 16 vCPUs (Intel Xeon).", "Together these used 1.9 vCPU-hours."]}}